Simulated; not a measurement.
{"formula": "Sc3Al", "space_group": "P6_3/mmc", "property": "a calculation that gave no result", "of": {"calculation": "magnetocrystalline anisotropy", "settings": {"functional": "r2SCAN", "self-consistent": false}}, "method": {"name": "magnetocrystalline anisotropy, for the crystal as relaxed in r²SCAN", "program": "dft"}, "notes": ["The remaining notes are on the crystal's structure and ground state.", "r²SCAN can give a metal moments that are too large, or that the real one lacks, and can choose the wrong order."], "caution": "The crystal's structure or ground state is in some doubt; see the notes after the results.", "structure": {"cell": {"a": 6.301, "c": 5.075}, "sites": [["Sc", "6h", 0.8287, 0.6574, 0.25], ["Al", "2c", "1/3", "2/3", 0.25]], "relaxed_in": "r²SCAN", "starting_structure": "a calculated one from the Materials Project"}, "ground_state": {"method": "r²SCAN", "program": "dft", "energy_above_hull_meV_per_atom": 0, "magnetic_order": "ferromagnetic"}, "notes_on_the_results": {"notes": ["The anisotropy is not settled, since the spins' response to spin–orbit coupling could not be solved.", "The remaining notes are on the crystal's structure and ground state.", "Learned potentials relaxed some other structures of this formula and put them higher, and DFT didn't calculate them, so one may still be lower."]}, "run_times": {"this_calculation": ["r²SCAN single point with force-theorem magnetic anisotropy, stopped by an error (8 atoms, 288 k-points, spin-polarised): 19 s on 16 vCPUs (AMD EPYC)."]}}